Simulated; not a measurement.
{"formula": "Ba2SrMoO6", "space_group": "C2/m", "property": "Seebeck coefficient against doping and temperature", "of": {"carriers": "electrons"}, "method": {"name": "Boltzmann equation at a constant relaxation time, on r²SCAN's bands with spin–orbit coupling", "program": "The DFT code and BoltzTraP2 26.3.1", "known_error": "In our only tests with gaps over 1 eV in r²SCAN, on three oxides and TiCoSb, whose gaps reach 2.2 eV, it fell short of all 14 measured coefficients, typically by a third."}, "notes": ["BoltzTraP2 interpolated the bands from 257 k-points that symmetry leaves distinct, and misses further points near the edges by about 1 meV.", "Each mass is that of one parabolic band with as many electrons and the same conductivity or Seebeck coefficient.", "The values without an axis are for grains of all orientations side by side. In so low a symmetry the axes are the conductivity's principal ones, which are found anew at each doping and temperature.", "While one sign of carrier conducts, the coefficient depends on how the relaxation time changes with energy, and not on its length. The second set of values has scattering in proportion to the density of states, which in doped crystals missed measurements by more, nearly always falling short, and sometimes had the wrong sign.", "The highest power factor is sought among the dopings of 10¹⁷ to 10²¹ per cm³ that give the coefficient the carriers' own sign, and leave the Fermi level within 0.5 eV of the gap.", "Doping only moves the Fermi level in the static crystal's bands, which is crude at 10²¹ per cm³. Phonon drag and polarons are left out, and whether the crystal can be so doped or so heated isn't calculated.", "The remaining notes are on the crystal's structure and ground state.", "The gap in r²SCAN is typically 20 to 30% too narrow, by our tests."], "values": {"net_doping_per_cm3": [1e+18, 1e+19, 1e+20, 1e+21], "seebeck_coefficient_microvolt_per_K": {"300 K": [-560, -366, -194, -69], "600 K": [-679, -481, -289, -120], "900 K": [-733, -535, -339, -153]}, "seebeck_coefficient_with_scattering_by_density_of_states_microvolt_per_K": {"300 K": [-456, -263, -106, -32], "600 K": [-583, -386, -201, -62], "900 K": [-652, -454, -260, -90]}, "seebeck_coefficient_by_axis_microvolt_per_K": {"best conducting": {"300 K": [-549, -354, -184, -67], "600 K": [-671, -473, -282, -118], "900 K": [-728, -530, -334, -151]}, "second": {"300 K": [-552, -358, -187, -67], "600 K": [-673, -476, -284, -119], "900 K": [-730, -532, -336, -152]}, "third": {"300 K": [-598, -403, -221, -72], "600 K": [-699, -501, -305, -125], "900 K": [-745, -546, -349, -158]}}, "conductivity_over_relaxation_time_1e18_per_ohm_m_s": {"300 K": [0.028, 0.28, 2.7, 24], "600 K": [0.025, 0.25, 2.5, 22], "900 K": [0.021, 0.21, 2.1, 18]}, "conductivity_over_relaxation_time_by_axis_1e18_per_ohm_m_s": {"best conducting": {"300 K": [0.036, 0.35, 3.3, 27], "600 K": [0.029, 0.29, 2.9, 24], "900 K": [0.024, 0.24, 2.4, 20]}, "second": {"300 K": [0.031, 0.31, 2.9, 24], "600 K": [0.026, 0.26, 2.6, 22], "900 K": [0.022, 0.22, 2.1, 19]}, "third": {"300 K": [0.017, 0.17, 1.9, 21], "600 K": [0.019, 0.19, 2.0, 19], "900 K": [0.018, 0.18, 1.8, 16]}}, "fermi_level_above_the_conduction_band_bottom_eV": {"300 K": [-0.09, -0.03, 0.04, 0.18], "600 K": [-0.26, -0.14, -0.01, 0.16], "900 K": [-0.46, -0.28, -0.1, 0.12]}, "conductivity_mass_in_electron_masses": {"300 K": [1.0, 1.0, 1.0, 1.2], "600 K": [1.1, 1.1, 1.1, 1.3], "900 K": [1.3, 1.3, 1.3, 1.5]}, "seebeck_mass_in_electron_masses": {"300 K": [1.7, 1.7, 2.0, 2.4], "600 K": [2.1, 2.1, 2.2, 2.3], "900 K": [2.1, 2.1, 2.1, 2.1]}, "highest_power_factor_over_relaxation_time_1e10_W_per_m_K2_s": {"300 K": 13, "600 K": 33, "900 K": 44}, "doping_at_that_power_factor_per_cm3": {"300 K": 4e+20, "600 K": 7e+20, "900 K": 8e+20}, "seebeck_coefficient_at_that_power_factor_microvolt_per_K": {"300 K": -116, "600 K": -148, "900 K": -174}, "gap_of_these_bands_eV": 2.56}, "structure": {"cell": {"a": 10.422, "b": 6.023, "c": 6.133, "beta": 124.99}, "sites": [["Ba", "4i", 0.2476, 0, 0.7404], ["Sr", "2a", 0, 0, 0], ["Mo", "2d", 0, 0.5, 0.5], ["O", "4i", 0.2818, 0, 0.209], ["O", "8j", 0.0407, 0.2747, 0.3238]], "relaxed_in": "r²SCAN", "starting_structure": "a calculated one from the Alexandria database"}, "ground_state": {"method": "r²SCAN", "program": "dft", "energy_above_hull_meV_per_atom": 0, "magnetic_order": "none"}, "notes_on_the_results": {"notes": ["The bands have a gap of 2.56 eV, against a gap of 2.57 eV without spin–orbit coupling.", "Within 0.3 eV of their bottom, the conduction bands have minima at the zone-boundary point k = (1, 0, 0) (one valley) and at the zone-boundary point k = (0.5, 0.5, −0.5) (2 valleys, 0.05 eV higher). Here k is in the reciprocal axes of the conventional cell. Valleys with a barrier of under 15 meV between them count as one."]}, "run_times": {"this_property": ["r²SCAN+SOC single point with band energies, 3 runs (10 atoms, 4×4×4 k-mesh): from 9 s (bands at 21 k-points) to 32 s (bands at 208 k-points) on 16 vCPUs (AMD EPYC), summing to 56 s.", "BoltzTraP2, band interpolation and Boltzmann transport (10 atoms, 12 bands, 257 irreducible k-points): 10 s on 4 vCPUs (AMD EPYC).", "BoltzTraP2, band interpolation and search for valleys (10 atoms, 12 bands, 257 irreducible k-points): 4 s on 4 vCPUs (AMD EPYC).", "Together these used 16 vCPU-minutes."]}}